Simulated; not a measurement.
{"formula": "TiAsO4", "space_group": "Cm", "property": "relaxed structure and formation energy", "method": {"name": "r²SCAN+U (U = 1.4 eV on Ti)", "program": "dft", "known_error": "On oxides and halides with a U in our tests, it missed measured formation enthalpies by 0.03 eV per atom and volumes by 1% on average. Its competing phases and elements may have used any of our builds. Put on one zero, their energies agreed within 0.13 meV per atom in nine of ten, but about one magnetic run in fifty ended in another state."}, "notes": ["A learned potential took the relaxation's first steps, and DFT finished it. No distortion of lower symmetry was looked for, except any that an order of spins or orbitals brings, so the crystal may be unstable against one.", "The hull is built from a list of measured and predicted phases of these elements, in the same method. Most of those were relaxed by a learned potential and then loosely by DFT, which in a few left the potential's cell as it was.", "The energies of the metals with a U, and of O₂, F₂ and Cl₂, each have a shift that is fitted to measured formation enthalpies.", "A label such as Ti1 counts that element's sites, in the structure's order.", "The formation energy is relative to Ti's fitted energy, black As (not its usual form) and O₂'s fitted energy.", "Our list of phases has no other structure of this formula, so none was compared.", "In our tests on oxides, the gap in r²SCAN with a U missed measured ones by 0.5 eV on average, and was about as often too wide as too narrow."], "structure": {"cell": {"a": 8.285, "b": 6.363, "c": 6.348, "beta": 110.56}, "sites": [["Ti", "2a", 0, 0, 0], ["Ti", "2a", 0.4617, 0, 0.175], ["As", "2a", 0.5403, 0, 0.7558], ["As", "2a", 0.9125, 0, 0.4255], ["O", "2a", 0.0339, 0, 0.699], ["O", "2a", 0.2392, 0, 0.1412], ["O", "2a", 0.7039, 0, 0.3878], ["O", "2a", 0.76, 0, 0.8801], ["O", "4b", 0.476, 0.3082, 0.2851], ["O", "4b", 0.4909, 0.1842, 0.9408]], "relaxed_in": "r²SCAN+U (U = 1.4 eV on Ti)", "before_relaxation": {"source": "a calculated one from the Alexandria database", "space_group": "Cm", "cell": {"a": 8.367, "b": 6.439, "c": 6.432, "beta": 110.14}, "sites": [["Ti", "2a", 0, 0, 0], ["Ti", "2a", 0.4624, 0, 0.1708], ["As", "2a", 0.5428, 0, 0.7534], ["As", "2a", 0.9116, 0, 0.4243], ["O", "2a", 0.0353, 0, 0.6977], ["O", "2a", 0.241, 0, 0.1365], ["O", "2a", 0.7016, 0, 0.3898], ["O", "2a", 0.7642, 0, 0.8789], ["O", "4b", 0.4767, 0.3087, 0.2805], ["O", "4b", 0.4938, 0.1842, 0.9412]]}}, "values": {"formation_energy_eV_per_atom": -2.275, "energy_above_hull_meV_per_atom": 64, "band_gap_eV": 3.18, "gap_is_direct": false, "least_direct_gap_eV": 3.24, "density_g_per_cm3": 3.96, "volume_Å3_per_atom": 13.06, "magnetic_order": "none", "dimensions_of_bonding": 3, "is_polar": true, "nearest_neighbours_Å": {"As–O": 1.66, "Ti–O": 1.78}, "neighbours": {"Ti1": "7 O at 1.86 to 2.25 Å [TiO₇ pentagonal bipyramid]", "Ti2": "6 O at 1.78 to 2.07 Å", "As1": "3 O (1 at 1.71 and 2 at 1.80 Å) [AsO₃ trigonal pyramid]", "As2": "4 O (1 at 1.66, 1 at 1.67 and 2 at 1.70 Å) [AsO₄ tetrahedron, angles 92 to 115°]", "O1, O3 and O4": "1 As at 1.66 to 1.71 Å and 1 Ti at 1.86 to 2.03 Å (As–O–Ti 138 to 177°)", "O2": "2 Ti at 1.78 and 1.87 Å (160° apart)", "O5 and O6": "1 As at 1.70 to 1.80 Å and 2 Ti at 1.97 to 2.25 Å"}, "shortest_distances_of_other_pairs_Å": {"Ti–Ti": 3.42}, "lowest_mixture_of_other_formulas": [{"formula": "TiAs2O7", "space_group": "P2_1/c", "share_of_atoms": 0.417, "formation_energy_eV_per_atom": -1.966, "structure_is_from": "the Materials Project"}, {"formula": "TiO2", "space_group": "I4_1/amd", "share_of_atoms": 0.375, "formation_energy_eV_per_atom": -3.301, "structure_is_from": "the Materials Project"}, {"formula": "As2O3", "space_group": "P2_1/c", "share_of_atoms": 0.208, "formation_energy_eV_per_atom": -1.354, "structure_is_from": "the Materials Project"}], "energy_above_that_mixture_meV_per_atom": 64}, "notes_on_the_results": {"notes": ["Through its 7 O, Ti1 shares edges with 2 Ti and 1 As, and corners with 1 Ti and 4 As. Through its 6 O, Ti2 shares edges with 2 Ti and 1 As, and corners with 1 Ti (Ti–O–Ti 160°) and 3 As. Through its 3 O, As1 shares an edge with 1 Ti, and corners with 3 Ti. Through its 4 O, As2 shares an edge with 1 Ti, and corners with 4 Ti.", "The TiO₂ in the mixture lies 8 meV per atom below its usual form, which is in space group P4_2/mnm (COD 9001681).", "No moments survive from a start with parallel spins.", "Occupations of the d shells' natural orbitals, out of 1 for each spin, with U = 1.4 eV on Ti: Ti1, 0.29, 0.22, 0.18 × 2, 0.17 in both spins; Ti2, 0.29, 0.24, 0.21, 0.18, 0.14 in both spins.", "The band gap is indirect, from the zone-boundary point k = (0, 0, 0.5) to a point near k = (0, 0.25, 0). The least direct gap lies at the zone-boundary point k = (0, 0, 0.5). Here k is in the reciprocal axes of the conventional cell."]}, "run_times": {"relaxation_and_ground_state": ["The learned potential PET-MAD, first guess at the structure, which DFT may not use (12 atoms): 16 s on 4 vCPUs (AMD EPYC).", "r²SCAN+U single point, 2 runs (12 atoms): 15 s (60 k-points, spin-polarised) and 20 s (245 k-points) on 4 vCPUs (AMD EPYC).", "r²SCAN+U relaxation (12 atoms, 60 k-points, 9 steps): 27 s on 4 vCPUs (AMD EPYC).", "r²SCAN+U single point with band energies, 2 runs (12 atoms, 245 k-points): 10 s (bands at 34 k-points) and 13 s (bands at 116 k-points) on 16 vCPUs (AMD EPYC).", "Together these used 11 vCPU-minutes."]}}